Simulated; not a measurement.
{"formula": "La5GeBi4", "space_group": "I4/m", "property": "Bader charges", "method": {"name": "r²SCAN+rVV10, with Bader's analysis of the density", "program": "our DFT code", "known_error": "In our tests on over 100 crystals, our DFT code's and VASP's mean charges of an element differed by 0.01 e in the median, and by about 0.3 e at most, in perchlorates, where our DFT code's match a calculation with all the electrons."}, "notes": ["A Bader charge is not an oxidation state: in a salt it's usually smaller, and in an alloy it also counts how the atoms share the space.", "Our own script averages the atoms' charges, and gives any maximum of the density on a bond between two like atoms of a non-metal or metalloid to those atoms.", "Electrons between the atoms, as in an electride, count as an atom's unless the density has a maximum there.", "The values leave out spin–orbit coupling."], "caution": "The crystal's structure or ground state is in some doubt; see the notes after the results.", "structure": {"cell": {"a": 10.346, "c": 6.559}, "sites": [["La", "2a", 0, 0, 0], ["La", "8h", 0.2112, 0.4027, 0], ["Ge", "2b", 0, 0, 0.5], ["Bi", "8h", 0.0954, 0.698, 0]], "relaxed_in": "r²SCAN+rVV10", "starting_structure": "a calculated one from the Alexandria database"}, "values": {"mean_charges_e": {"La": 1.53, "Ge": -1.7, "Bi": -1.49}, "mean_basin_volumes_Å3": {"La": 25.2, "Ge": 40.5, "Bi": 46.2}}, "ground_state": {"method": "r²SCAN+rVV10", "program": "our DFT code", "energy_above_hull_meV_per_atom": 66, "magnetic_order": "none"}, "notes_on_the_results": {"notes": ["The remaining notes are on the crystal's structure and ground state.", "Spin–orbit coupling takes the ground state's density of states at the Fermi level from 0.55 to 0.40 per eV per atom. So large a change may come from a sharp peak, and is then unreliable."]}, "run_times": {"this_property": ["Our DFT code, r²SCAN+rVV10 single point with Bader charges (10 atoms, 256 k-points): 19 s on 16 vCPUs (AMD EPYC)."]}}